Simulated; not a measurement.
{"material": "amorphous Ga₀.₉Al₀.₁O₁.₀₉N₀.₂₇ on GaN", "family": "amorphous insulators on GaN and silicon carbide", "design": {"channel": "GaN", "host": "Ga", "guest": "Al", "share": 0.1, "nitrogen": 0.2}, "what": "one periodic stack of amorphous Ga₀.₉Al₀.₁O₁.₀₉N₀.₂₇ and GaN(0001), with two interfaces", "formula": "Al6Ga171H18N137O69", "method": "Quenched from the melt with the learned potential PET-MAD, and partly relaxed in r²SCAN with the channel's inner planes held. The barriers use this stack's line-up, HSE06 edges for the channel, and dielectric-dependent PBE0 edges for the vibrating glass. The channel is two mirrored halves, whose backs are capped with hydrogen and face each other across a gap.", "check_against_measurements": {"summary": "Barriers for holes were compared with 18 photoemission values from three groups, mostly of simple oxides on GaN. A change of insulator within one group's values was 0.63 eV off, against 1.03 eV for predicting no change, but among the metal oxides alone it was hardly better than predicting no change. Barriers for electrons failed the same check (1.6 eV off, no better than no change), and oxynitrides, the interface's own dipole and the other properties are unchecked.", "properties": {"barrier for holes": {"bar": "missed, with an error in a change of 0.63 eV, where 0.5 was allowed and predicting no change gives 1.03", "least_change_taken_as_resolved": "0.65 eV"}}, "failed": {"barrier for electrons": "an error in a change of 1.63 eV, against a bar of 0.50 and 1.60 for predicting no change"}}, "known_limit": "Against 12 measured cases on GaN and SiC, ten of this method's conduction edges were within about 0.8 eV, as often high as low. MgO's was about 3 eV too low, and that of an oxide of Al and Ti 1.5 eV too high. So a change in the barrier for electrons between insulators was no better than predicting none.", "caveats": ["By our own rule, a cell is partly crystallised if its cations' strongest Bragg peak is over half a perfect crystal's. Glassy ones have 0.15 to 0.4 of it, and some lie between.", "The hybrid's gaps of these glasses can miss those of real films by about 2 eV either way. Silica's is 9.9 eV against a measured 8.9 (Afanas'ev and Stesmans, 2000), and MgO's barriers on GaN are 2.3 eV for holes and 0.1 for electrons, against a measured 1.2 and 2.8 (Supardan and colleagues, 2019)."], "against_photoemission": "This very pair wasn't compared. In the check's Ga₂O₃ on GaN, the insulator's conduction edge over the channel's valence edge is 0.38 eV below one group's measured value, and the barrier for holes is within 0.1 eV of one group's measured value. Nitrogen moves the valence edge, and this design may miss by another amount.", "quench_ps": 14.1, "partly_crystallised": false, "strongest_bragg_peak_of_the_cations": 0.393, "barriers_ev": {"electrons": 0.266, "holes": 0.635}, "r2scan_gap_at_one_k_point_ev": 1.59, "largest_force_left_ev_angstrom": 0.053, "structure_from_learned_potential": {"lattice_angstrom": [[9.567, 5.524, 0.0], [-9.567, 5.524, 0.0], [0.0, 0.0, 48.03]], "sites_fractional": [["Ga", 0.9977, 0.499, 0.5838], ["Ga", 0.1635, 0.8283, 0.5849], ["Ga", 0.994, 0.9924, 0.5842], ["Ga", 0.164, 0.3303, 0.5831], ["Ga", 0.3348, 0.6708, 0.5846], ["Ga", 0.3279, 0.164, 0.5831], ["Ga", 0.4969, 0.4991, 0.5857], ["Ga", 0.6619, 0.8294, 0.5864], ["Ga", 0.4977, 0.9979, 0.5825], ["Ga", 0.6626, 0.3306, 0.583], ["Ga", 0.8304, 0.6608, 0.586], ["Ga", 0.8292, 0.1666, 0.5819], ["N", 0.1664, 0.6642, 0.5711], ["N", 0.3287, 0.9957, 0.5702], ["N", 0.1589, 0.1614, 0.5701], ["N", 0.3319, 0.5006, 0.5723], ["N", 0.5018, 0.8327, 0.5704], ["N", 0.4954, 0.3338, 0.5709], ["N", 0.6649, 0.6645, 0.572], ["N", 0.8277, 0.996, 0.5717], ["N", 0.6634, 0.165, 0.5697], ["N", 0.8307, 0.4983, 0.5703], ["N", 0.9958, 0.8273, 0.5713], ["N", 0.9986, 0.3333, 0.5702], ["Ga", 0.1669, 0.6667, 0.5303], ["Ga", 0.3323, 0.9991, 0.53], ["Ga", 0.1654, 0.1656, 0.5299], ["Ga", 0.3338, 0.5005, 0.5306], ["Ga", 0.501, 0.8333, 0.5301], ["Ga", 0.4994, 0.3339, 0.5302], ["Ga", 0.6669, 0.6665, 0.531], ["Ga", 0.8323, 0.9986, 0.5305], ["Ga", 0.6661, 0.1666, 0.5294], ["Ga", 0.8332, 0.5005, 0.5301], ["Ga", 0.9994, 0.8322, 0.5305], ["Ga", 0.0001, 0.3339, 0.5298], ["N", 0.0, 0.5, 0.5168], ["N", 0.1667, 0.8333, 0.5168], ["N", 0.0, 0.0, 0.5168], ["N", 0.1667, 0.3333, 0.5168], ["N", 0.3333, 0.6667, 0.5168], ["N", 0.3333, 0.1667, 0.5168], ["N", 0.5, 0.5, 0.5168], ["N", 0.6667, 0.8333, 0.5168], ["N", 0.5, 0.0, 0.5168], ["N", 0.6667, 0.3333, 0.5168], ["N", 0.8333, 0.6667, 0.5168], ["N", 0.8333, 0.1667, 0.5168], ["Ga", 0.0, 0.5, 0.476], ["Ga", 0.1667, 0.8333, 0.476], ["Ga", 0.0, 0.0, 0.476], ["Ga", 0.1667, 0.3333, 0.476], ["Ga", 0.3333, 0.6667, 0.476], ["Ga", 0.3333, 0.1667, 0.476], ["Ga", 0.5, 0.5, 0.476], ["Ga", 0.6667, 0.8333, 0.476], ["Ga", 0.5, 0.0, 0.476], ["Ga", 0.6667, 0.3333, 0.476], ["Ga", 0.8333, 0.6667, 0.476], ["Ga", 0.8333, 0.1667, 0.476], ["N", 0.1667, 0.6667, 0.4627], ["N", 0.3333, 1.0, 0.4627], ["N", 0.1667, 0.1667, 0.4627], ["N", 0.3333, 0.5, 0.4627], ["N", 0.5, 0.8333, 0.4627], ["N", 0.5, 0.3333, 0.4627], ["N", 0.6667, 0.6667, 0.4627], ["N", 0.8333, 1.0, 0.4627], ["N", 0.6667, 0.1667, 0.4627], ["N", 0.8333, 0.5, 0.4627], ["N", 0.0, 0.8333, 0.4627], ["N", 1.0, 0.3333, 0.4627], ["Ga", 0.1667, 0.6667, 0.4219], ["Ga", 0.3333, 1.0, 0.4219], ["Ga", 0.1667, 0.1667, 0.4219], ["Ga", 0.3333, 0.5, 0.4219], ["Ga", 0.5, 0.8333, 0.4219], ["Ga", 0.5, 0.3333, 0.4219], ["Ga", 0.6667, 0.6667, 0.4219], ["Ga", 0.8333, 1.0, 0.4219], ["Ga", 0.6667, 0.1667, 0.4219], ["Ga", 0.8333, 0.5, 0.4219], ["Ga", 0.0, 0.8333, 0.4219], ["Ga", 1.0, 0.3333, 0.4219], ["N", 0.0, 0.5, 0.4086], ["N", 0.1667, 0.8333, 0.4086], ["N", 0.0, 0.0, 0.4086], ["N", 0.1667, 0.3333, 0.4086], ["N", 0.3333, 0.6667, 0.4086], ["N", 0.3333, 0.1667, 0.4086], ["N", 0.5, 0.5, 0.4086], ["N", 0.6667, 0.8333, 0.4086], ["N", 0.5, 0.0, 0.4086], ["N", 0.6667, 0.3333, 0.4086], ["N", 0.8333, 0.6667, 0.4086], ["N", 0.8333, 0.1667, 0.4086], ["Ga", 0.0, 0.5, 0.3679], ["Ga", 0.1667, 0.8333, 0.3679], ["Ga", 0.0, 0.0, 0.3679], ["Ga", 0.1667, 0.3333, 0.3679], ["Ga", 0.3333, 0.6667, 0.3679], ["Ga", 0.3333, 0.1667, 0.3679], ["Ga", 0.5, 0.5, 0.3679], ["Ga", 0.6667, 0.8333, 0.3679], ["Ga", 0.5, 0.0, 0.3679], ["Ga", 0.6667, 0.3333, 0.3679], ["Ga", 0.8333, 0.6667, 0.3679], ["Ga", 0.8333, 0.1667, 0.3679], ["N", 0.1667, 0.6667, 0.3545], ["N", 0.3333, 1.0, 0.3545], ["N", 0.1667, 0.1667, 0.3545], ["N", 0.3333, 0.5, 0.3545], ["N", 0.5, 0.8333, 0.3545], ["N", 0.5, 0.3333, 0.3545], ["N", 0.6667, 0.6667, 0.3545], ["N", 0.8333, 1.0, 0.3545], ["N", 0.6667, 0.1667, 0.3545], ["N", 0.8333, 0.5, 0.3545], ["N", 0.0, 0.8333, 0.3545], ["N", 1.0, 0.3333, 0.3545], ["H", 0.3333, 1.0, 0.3333], ["H", 0.1667, 0.1667, 0.3333], ["H", 0.3333, 0.5, 0.3333], ["H", 0.5, 0.8333, 0.3333], ["H", 0.6667, 0.6667, 0.3333], ["H", 0.6667, 0.1667, 0.3333], ["H", 0.8333, 0.5, 0.3333], ["H", 0.0, 0.8333, 0.3333], ["H", 1.0, 0.3333, 0.3333], ["Ga", 0.0041, 0.4992, 0.9993], ["Ga", 0.1756, 0.8337, 0.9997], ["Ga", 0.0083, 0.0002, 0.0018], ["Ga", 0.1629, 0.3264, 0.9979], ["Ga", 0.3372, 0.6674, 0.0006], ["Ga", 0.3406, 0.1708, 0.9995], ["Ga", 0.5015, 0.5036, 0.9963], ["Ga", 0.6749, 0.8394, 0.9989], ["Ga", 0.505, 0.0017, 0.001], ["Ga", 0.6665, 0.3338, 0.0017], ["Ga", 0.8365, 0.6633, 0.0055], ["Ga", 0.8394, 0.1707, 0.9995], ["N", 0.1697, 0.6666, 0.0132], ["N", 0.338, 0.0009, 0.0138], ["N", 0.1716, 0.1669, 0.0137], ["N", 0.3337, 0.4976, 0.0118], ["N", 0.5064, 0.8331, 0.0134], ["N", 0.5032, 0.3409, 0.0133], ["N", 0.6701, 0.6689, 0.0115], ["N", 0.8407, 0.003, 0.0133], ["N", 0.6703, 0.1674, 0.0136], ["N", 0.8356, 0.4988, 0.0146], ["N", 0.0054, 0.8298, 0.0134], ["N", 0.0032, 0.3337, 0.0139], ["Ga", 0.1669, 0.6664, 0.0538], ["Ga", 0.3341, 0.0006, 0.0541], ["Ga", 0.1682, 0.168, 0.054], ["Ga", 0.333, 0.4987, 0.053], ["Ga", 0.5007, 0.8332, 0.054], ["Ga", 0.4998, 0.3345, 0.0537], ["Ga", 0.6649, 0.6663, 0.0539], ["Ga", 0.8341, 0.0009, 0.0539], ["Ga", 0.6674, 0.1664, 0.0542], ["Ga", 0.8339, 0.4986, 0.055], ["Ga", 0.0021, 0.8339, 0.0548], ["Ga", 0.0009, 0.3332, 0.0539], ["N", 0.0, 0.5, 0.0674], ["N", 0.1667, 0.8333, 0.0674], ["N", 0.0, 0.0, 0.0674], ["N", 0.1667, 0.3333, 0.0674], ["N", 0.3333, 0.6667, 0.0674], ["N", 0.3333, 0.1667, 0.0674], ["N", 0.5, 0.5, 0.0674], ["N", 0.6667, 0.8333, 0.0674], ["N", 0.5, 0.0, 0.0674], ["N", 0.6667, 0.3333, 0.0674], ["N", 0.8333, 0.6667, 0.0674], ["N", 0.8333, 0.1667, 0.0674], ["Ga", 0.0, 0.5, 0.1081], ["Ga", 0.1667, 0.8333, 0.1081], ["Ga", 0.0, 0.0, 0.1081], ["Ga", 0.1667, 0.3333, 0.1081], ["Ga", 0.3333, 0.6667, 0.1081], ["Ga", 0.3333, 0.1667, 0.1081], ["Ga", 0.5, 0.5, 0.1081], ["Ga", 0.6667, 0.8333, 0.1081], ["Ga", 0.5, 0.0, 0.1081], ["Ga", 0.6667, 0.3333, 0.1081], ["Ga", 0.8333, 0.6667, 0.1081], ["Ga", 0.8333, 0.1667, 0.1081], ["N", 0.1667, 0.6667, 0.1215], ["N", 0.3333, 1.0, 0.1215], ["N", 0.1667, 0.1667, 0.1215], ["N", 0.3333, 0.5, 0.1215], ["N", 0.5, 0.8333, 0.1215], ["N", 0.5, 0.3333, 0.1215], ["N", 0.6667, 0.6667, 0.1215], ["N", 0.8333, 1.0, 0.1215], ["N", 0.6667, 0.1667, 0.1215], ["N", 0.8333, 0.5, 0.1215], ["N", 0.0, 0.8333, 0.1215], ["N", 1.0, 0.3333, 0.1215], ["Ga", 0.1667, 0.6667, 0.1622], ["Ga", 0.3333, 1.0, 0.1622], ["Ga", 0.1667, 0.1667, 0.1622], ["Ga", 0.3333, 0.5, 0.1622], ["Ga", 0.5, 0.8333, 0.1622], ["Ga", 0.5, 0.3333, 0.1622], ["Ga", 0.6667, 0.6667, 0.1622], ["Ga", 0.8333, 1.0, 0.1622], ["Ga", 0.6667, 0.1667, 0.1622], ["Ga", 0.8333, 0.5, 0.1622], ["Ga", 0.0, 0.8333, 0.1622], ["Ga", 1.0, 0.3333, 0.1622], ["N", 0.0, 0.5, 0.1755], ["N", 0.1667, 0.8333, 0.1755], ["N", 0.0, 0.0, 0.1755], ["N", 0.1667, 0.3333, 0.1755], ["N", 0.3333, 0.6667, 0.1755], ["N", 0.3333, 0.1667, 0.1755], ["N", 0.5, 0.5, 0.1755], ["N", 0.6667, 0.8333, 0.1755], ["N", 0.5, 0.0, 0.1755], ["N", 0.6667, 0.3333, 0.1755], ["N", 0.8333, 0.6667, 0.1755], ["N", 0.8333, 0.1667, 0.1755], ["Ga", 0.0, 0.5, 0.2163], ["Ga", 0.1667, 0.8333, 0.2163], ["Ga", 0.0, 0.0, 0.2163], ["Ga", 0.1667, 0.3333, 0.2163], ["Ga", 0.3333, 0.6667, 0.2163], ["Ga", 0.3333, 0.1667, 0.2163], ["Ga", 0.5, 0.5, 0.2163], ["Ga", 0.6667, 0.8333, 0.2163], ["Ga", 0.5, 0.0, 0.2163], ["Ga", 0.6667, 0.3333, 0.2163], ["Ga", 0.8333, 0.6667, 0.2163], ["Ga", 0.8333, 0.1667, 0.2163], ["N", 0.1667, 0.6667, 0.2296], ["N", 0.3333, 1.0, 0.2296], ["N", 0.1667, 0.1667, 0.2296], ["N", 0.3333, 0.5, 0.2296], ["N", 0.5, 0.8333, 0.2296], ["N", 0.5, 0.3333, 0.2296], ["N", 0.6667, 0.6667, 0.2296], ["N", 0.8333, 1.0, 0.2296], ["N", 0.6667, 0.1667, 0.2296], ["N", 0.8333, 0.5, 0.2296], ["N", 0.0, 0.8333, 0.2296], ["N", 1.0, 0.3333, 0.2296], ["H", 0.3333, 1.0, 0.2509], ["H", 0.1667, 0.1667, 0.2509], ["H", 0.3333, 0.5, 0.2509], ["H", 0.5, 0.8333, 0.2509], ["H", 0.6667, 0.6667, 0.2509], ["H", 0.6667, 0.1667, 0.2509], ["H", 0.8333, 0.5, 0.2509], ["H", 0.0, 0.8333, 0.2509], ["H", 1.0, 0.3333, 0.2509], ["O", 0.2739, 0.2246, 0.8046], ["Ga", 0.7289, 0.3283, 0.6923], ["Ga", 0.152, 0.9453, 0.7567], ["Ga", 0.1741, 0.9978, 0.6363], ["O", 0.8114, 0.5081, 0.8751], ["O", 0.0607, 0.4886, 0.7805], ["Ga", 0.3065, 0.4884, 0.947], ["Ga", 0.3146, 0.407, 0.799], ["Ga", 0.5287, 0.1555, 0.6417], ["O", 0.2518, 0.452, 0.8302], ["O", 0.5141, 0.4896, 0.7166], ["O", 0.0283, 0.4137, 0.8661], ["O", 0.6074, 0.3982, 0.6737], ["O", 0.9025, 0.4193, 0.6723], ["Ga", 0.5012, 0.3301, 0.9465], ["Ga", 0.8194, 0.8131, 0.6413], ["Al", 0.1999, 0.3649, 0.6556], ["N", 0.817, 0.6876, 0.9303], ["O", 0.5129, 0.971, 0.9624], ["Al", 0.3555, 0.835, 0.9472], ["Ga", 0.9924, 0.183, 0.941], ["O", 0.1294, 0.1919, 0.8708], ["Ga", 0.6661, 0.0795, 0.759], ["O", 0.3281, 0.0493, 0.769], ["O", 0.3128, 0.8082, 0.6791], ["O", 0.0787, 0.6717, 0.8995], ["O", 0.7133, 0.8702, 0.9604], ["O", 0.9767, 0.8262, 0.8741], ["Ga", 0.1173, 0.1332, 0.6878], ["Ga", 0.5306, 0.0112, 0.8828], ["O", 0.2554, 0.9166, 0.8563], ["Ga", 0.0762, 0.2859, 0.848], ["Ga", 0.3379, 0.8525, 0.6402], ["Ga", 0.6602, 0.8338, 0.7696], ["O", 0.2763, 0.5411, 0.9125], ["Ga", 0.869, 0.8685, 0.9413], ["Ga", 0.481, 0.6616, 0.6442], ["O", 0.5131, 0.707, 0.6841], ["N", 0.1527, 0.3198, 0.9584], ["O", 0.9999, 0.034, 0.7145], ["O", 0.9704, 0.4884, 0.9629], ["O", 0.3631, 0.1547, 0.7087], ["O", 0.5341, 0.925, 0.8507], ["O", 0.4979, 0.1017, 0.8123], ["Ga", 0.9755, 0.1442, 0.6338], ["N", 0.1634, 0.5568, 0.7172], ["O", 0.8019, 0.3339, 0.9144], ["Ga", 0.3149, 0.6499, 0.6926], ["O", 0.9817, 0.4981, 0.6224], ["N", 0.6601, 0.3252, 0.6223], ["O", 0.5903, 0.9361, 0.7866], ["Ga", 0.0784, 0.1013, 0.8038], ["Ga", 0.2889, 0.6316, 0.8321], ["Ga", 0.1178, 0.6685, 0.793], ["Al", 0.4843, 0.4943, 0.7537], ["O", 0.5053, 0.5136, 0.6264], ["O", 0.0486, 0.0306, 0.7674], ["Ga", 0.0821, 0.8314, 0.8424], ["O", 0.7739, 0.9981, 0.7487], ["Ga", 0.4333, 0.2143, 0.7947], ["Al", 0.9569, 0.0878, 0.7449], ["O", 0.0294, 0.649, 0.8294], ["Ga", 0.4613, 0.9195, 0.8154], ["O", 0.0507, 0.773, 0.7749], ["Ga", 0.6315, 0.2386, 0.8345], ["O", 0.496, 0.9979, 0.6209], ["O", 0.0302, 0.9801, 0.9637], ["O", 0.2973, 0.4346, 0.7607], ["N", 0.9826, 0.9816, 0.6253], ["O", 0.8416, 0.1819, 0.6212], ["O", 0.3374, 0.6745, 0.9615], ["Ga", 0.995, 0.6563, 0.6419], ["O", 0.6678, 0.3398, 0.9633], ["O", 0.8324, 0.9564, 0.8584], ["N", 0.5257, 0.3297, 0.7611], ["O", 0.8339, 0.7416, 0.7309], ["O", 0.5609, 0.0854, 0.7313], ["O", 0.7597, 0.2548, 0.7748], ["Ga", 0.9055, 0.6703, 0.8985], ["N", 0.8325, 0.1791, 0.9594], ["N", 0.9954, 0.2058, 0.8138], ["N", 0.4874, 0.5004, 0.9555], ["O", 0.736, 0.6558, 0.8385], ["Ga", 0.4464, 0.3375, 0.6936], ["O", 0.3614, 0.0356, 0.6592], ["O", 0.7847, 0.8084, 0.7905], ["Ga", 0.2763, 0.957, 0.6924], ["O", 0.3152, 0.1582, 0.6206], ["Ga", 0.6446, 0.6889, 0.708], ["O", 0.3723, 0.7158, 0.6224], ["Ga", 0.681, 0.0139, 0.9447], ["O", 0.1438, 0.8803, 0.7212], ["Ga", 0.1374, 0.5441, 0.8921], ["Ga", 0.6501, 0.5305, 0.8117], ["Ga", 0.8239, 0.8385, 0.8311], ["Al", 0.6877, 0.3561, 0.8944], ["O", 0.1451, 0.3087, 0.6213], ["Ga", 0.93, 0.2988, 0.7913], ["Ga", 0.7387, 0.9081, 0.8912], ["O", 0.8193, 0.3334, 0.8266], ["Ga", 0.9191, 0.4832, 0.8487], ["Ga", 0.1412, 0.4455, 0.7476], ["N", 0.5932, 0.728, 0.9019], ["N", 0.3058, 0.7477, 0.8041], ["Ga", 0.2246, 0.8614, 0.8926], ["O", 0.5771, 0.4063, 0.9117], ["N", 0.8243, 0.6508, 0.6275], ["O", 0.6583, 0.8059, 0.6263], ["N", 0.3583, 0.168, 0.961], ["Ga", 0.6528, 0.4804, 0.638], ["O", 0.2157, 0.8567, 0.9608], ["O", 0.0003, 0.687, 0.6812], ["Ga", 0.8258, 0.3264, 0.6392], ["O", 0.0335, 0.2217, 0.6688], ["Ga", 0.4241, 0.7166, 0.8965], ["O", 0.5567, 0.3484, 0.8234], ["O", 0.2815, 0.2936, 0.6768], ["N", 0.1584, 0.8201, 0.6252], ["O", 0.1704, 0.9822, 0.9095], ["O", 0.1152, 0.9739, 0.6742], ["O", 0.7778, 0.546, 0.783], ["Ga", 0.6198, 0.6012, 0.9241], ["Ga", 0.8632, 0.7227, 0.768], ["N", 0.9185, 0.0197, 0.9159], ["O", 0.0206, 0.9312, 0.822], ["Ga", 0.7262, 0.3957, 0.7575], ["Ga", 0.4537, 0.1592, 0.7409], ["O", 0.0045, 0.2598, 0.7534], ["O", 0.5046, 0.5317, 0.7922], ["O", 0.2894, 0.5393, 0.661], ["O", 0.6712, 0.186, 0.6671], ["Ga", 0.2053, 0.0175, 0.9466], ["Al", 0.8243, 0.3461, 0.9492], ["Ga", 0.9644, 0.8219, 0.7006], ["N", 0.8163, 0.4351, 0.7234], ["Ga", 0.0382, 0.0196, 0.8864], ["O", 0.7961, 0.7824, 0.6803], ["O", 0.2894, 0.6628, 0.8683], ["N", 0.3848, 0.8686, 0.9089], ["Ga", 0.9922, 0.5388, 0.704], ["O", 0.6716, 0.0219, 0.9062], ["O", 0.5725, 0.6889, 0.7453], ["O", 0.595, 0.2017, 0.8728]]}, "structure_after_r2scan": {"lattice_angstrom": [[9.567, 5.524, 0.0], [-9.567, 5.524, 0.0], [0.0, 0.0, 48.03]], "sites_fractional": [["Ga", 0.9971, 0.4998, 0.5838], ["Ga", 0.1628, 0.8293, 0.5851], ["Ga", 0.9927, 0.9933, 0.5842], ["Ga", 0.1636, 0.3313, 0.583], ["Ga", 0.3339, 0.6719, 0.5847], ["Ga", 0.326, 0.1642, 0.5833], ["Ga", 0.4964, 0.4997, 0.5859], ["Ga", 0.6607, 0.8297, 0.5863], ["Ga", 0.4975, 0.9989, 0.5828], ["Ga", 0.6618, 0.3307, 0.5834], ["Ga", 0.8293, 0.6613, 0.5862], ["Ga", 0.8288, 0.1675, 0.582], ["N", 0.1657, 0.6652, 0.5711], ["N", 0.3285, 0.9965, 0.5704], ["N", 0.1575, 0.1622, 0.5699], ["N", 0.3318, 0.5017, 0.5723], ["N", 0.5011, 0.8335, 0.5704], ["N", 0.4944, 0.3339, 0.5712], ["N", 0.6641, 0.6649, 0.572], ["N", 0.8266, 0.9967, 0.5716], ["N", 0.6629, 0.1657, 0.5698], ["N", 0.8297, 0.4987, 0.5704], ["N", 0.995, 0.8281, 0.5714], ["N", 0.9981, 0.3343, 0.5702], ["Ga", 0.1668, 0.6668, 0.5304], ["Ga", 0.3323, 0.9992, 0.5302], ["Ga", 0.1653, 0.1657, 0.5299], ["Ga", 0.3339, 0.5007, 0.5307], ["Ga", 0.501, 0.8335, 0.5301], ["Ga", 0.4993, 0.3339, 0.5304], ["Ga", 0.6668, 0.6665, 0.531], ["Ga", 0.8321, 0.9988, 0.5305], ["Ga", 0.666, 0.1666, 0.5295], ["Ga", 0.833, 0.5006, 0.5302], ["Ga", 0.9993, 0.8322, 0.5306], ["Ga", 0.0001, 0.3341, 0.5298], ["N", 0.0, 0.5, 0.5168], ["N", 0.1667, 0.8333, 0.5168], ["N", 0.0, 0.0, 0.5168], ["N", 0.1667, 0.3333, 0.5168], ["N", 0.3333, 0.6667, 0.5168], ["N", 0.3333, 0.1667, 0.5168], ["N", 0.5, 0.5, 0.5168], ["N", 0.6667, 0.8333, 0.5168], ["N", 0.5, 0.0, 0.5168], ["N", 0.6667, 0.3333, 0.5168], ["N", 0.8333, 0.6667, 0.5168], ["N", 0.8333, 0.1667, 0.5168], ["Ga", 0.0, 0.5, 0.476], ["Ga", 0.1667, 0.8333, 0.476], ["Ga", 0.0, 0.0, 0.476], ["Ga", 0.1667, 0.3333, 0.476], ["Ga", 0.3333, 0.6667, 0.476], ["Ga", 0.3333, 0.1667, 0.476], ["Ga", 0.5, 0.5, 0.476], ["Ga", 0.6667, 0.8333, 0.476], ["Ga", 0.5, 0.0, 0.476], ["Ga", 0.6667, 0.3333, 0.476], ["Ga", 0.8333, 0.6667, 0.476], ["Ga", 0.8333, 0.1667, 0.476], ["N", 0.1667, 0.6667, 0.4627], ["N", 0.3333, 1.0, 0.4627], ["N", 0.1667, 0.1667, 0.4627], ["N", 0.3333, 0.5, 0.4627], ["N", 0.5, 0.8333, 0.4627], ["N", 0.5, 0.3333, 0.4627], ["N", 0.6667, 0.6667, 0.4627], ["N", 0.8333, 1.0, 0.4627], ["N", 0.6667, 0.1667, 0.4627], ["N", 0.8333, 0.5, 0.4627], ["N", 0.0, 0.8333, 0.4627], ["N", 1.0, 0.3333, 0.4627], ["Ga", 0.1667, 0.6667, 0.4219], ["Ga", 0.3333, 1.0, 0.4219], ["Ga", 0.1667, 0.1667, 0.4219], ["Ga", 0.3333, 0.5, 0.4219], ["Ga", 0.5, 0.8333, 0.4219], ["Ga", 0.5, 0.3333, 0.4219], ["Ga", 0.6667, 0.6667, 0.4219], ["Ga", 0.8333, 1.0, 0.4219], ["Ga", 0.6667, 0.1667, 0.4219], ["Ga", 0.8333, 0.5, 0.4219], ["Ga", 0.0, 0.8333, 0.4219], ["Ga", 1.0, 0.3333, 0.4219], ["N", 0.0, 0.5, 0.4086], ["N", 0.1667, 0.8333, 0.4086], ["N", 0.0, 0.0, 0.4086], ["N", 0.1667, 0.3333, 0.4086], ["N", 0.3333, 0.6667, 0.4086], ["N", 0.3333, 0.1667, 0.4086], ["N", 0.5, 0.5, 0.4086], ["N", 0.6667, 0.8333, 0.4086], ["N", 0.5, 0.0, 0.4086], ["N", 0.6667, 0.3333, 0.4086], ["N", 0.8333, 0.6667, 0.4086], ["N", 0.8333, 0.1667, 0.4086], ["Ga", 0.0, 0.5, 0.3679], ["Ga", 0.1667, 0.8333, 0.3679], ["Ga", 0.0, 0.0, 0.3679], ["Ga", 0.1667, 0.3333, 0.3679], ["Ga", 0.3333, 0.6667, 0.3679], ["Ga", 0.3333, 0.1667, 0.3679], ["Ga", 0.5, 0.5, 0.3679], ["Ga", 0.6667, 0.8333, 0.3679], ["Ga", 0.5, 0.0, 0.3679], ["Ga", 0.6667, 0.3333, 0.3679], ["Ga", 0.8333, 0.6667, 0.3679], ["Ga", 0.8333, 0.1667, 0.3679], ["N", 0.1667, 0.6667, 0.3545], ["N", 0.3333, 1.0, 0.3545], ["N", 0.1667, 0.1667, 0.3545], ["N", 0.3333, 0.5, 0.3545], ["N", 0.5, 0.8333, 0.3545], ["N", 0.5, 0.3333, 0.3545], ["N", 0.6667, 0.6667, 0.3545], ["N", 0.8333, 1.0, 0.3545], ["N", 0.6667, 0.1667, 0.3545], ["N", 0.8333, 0.5, 0.3545], ["N", 0.0, 0.8333, 0.3545], ["N", 1.0, 0.3333, 0.3545], ["H", 0.3333, 1.0, 0.3333], ["H", 0.1667, 0.1667, 0.3333], ["H", 0.3333, 0.5, 0.3333], ["H", 0.5, 0.8333, 0.3333], ["H", 0.6667, 0.6667, 0.3333], ["H", 0.6667, 0.1667, 0.3333], ["H", 0.8333, 0.5, 0.3333], ["H", 0.0, 0.8333, 0.3333], ["H", 1.0, 0.3333, 0.3333], ["Ga", 0.0038, 0.5002, 0.9992], ["Ga", 0.1751, 0.8347, 0.9995], ["Ga", 0.0083, 0.0018, 0.0017], ["Ga", 0.1629, 0.328, 0.9976], ["Ga", 0.337, 0.6686, 0.0004], ["Ga", 0.3407, 0.1718, 0.9991], ["Ga", 0.5013, 0.505, 0.9962], ["Ga", 0.6752, 0.8408, 0.9988], ["Ga", 0.5047, 0.0022, 0.0009], ["Ga", 0.6663, 0.3347, 0.0015], ["Ga", 0.8366, 0.6643, 0.0051], ["Ga", 0.839, 0.172, 0.9994], ["N", 0.1696, 0.6678, 0.0131], ["N", 0.338, 0.0019, 0.0137], ["N", 0.1721, 0.1682, 0.0136], ["N", 0.3339, 0.499, 0.0118], ["N", 0.5067, 0.8342, 0.0134], ["N", 0.5032, 0.3418, 0.0132], ["N", 0.6701, 0.67, 0.0116], ["N", 0.8409, 0.0043, 0.0132], ["N", 0.6698, 0.1683, 0.0136], ["N", 0.8355, 0.4996, 0.0145], ["N", 0.0054, 0.831, 0.0132], ["N", 0.0032, 0.3348, 0.0138], ["Ga", 0.1667, 0.6665, 0.0537], ["Ga", 0.3342, 0.0008, 0.0539], ["Ga", 0.1682, 0.1683, 0.0538], ["Ga", 0.3328, 0.4988, 0.0529], ["Ga", 0.5007, 0.8333, 0.0539], ["Ga", 0.4997, 0.3346, 0.0536], ["Ga", 0.665, 0.6665, 0.0537], ["Ga", 0.8342, 0.0012, 0.0538], ["Ga", 0.6673, 0.1665, 0.0541], ["Ga", 0.8339, 0.4987, 0.0549], ["Ga", 0.0021, 0.834, 0.0546], ["Ga", 0.0008, 0.3333, 0.0537], ["N", 0.0, 0.5, 0.0674], ["N", 0.1667, 0.8333, 0.0674], ["N", 0.0, 0.0, 0.0674], ["N", 0.1667, 0.3333, 0.0674], ["N", 0.3333, 0.6667, 0.0674], ["N", 0.3333, 0.1667, 0.0674], ["N", 0.5, 0.5, 0.0674], ["N", 0.6667, 0.8333, 0.0674], ["N", 0.5, 0.0, 0.0674], ["N", 0.6667, 0.3333, 0.0674], ["N", 0.8333, 0.6667, 0.0674], ["N", 0.8333, 0.1667, 0.0674], ["Ga", 0.0, 0.5, 0.1081], ["Ga", 0.1667, 0.8333, 0.1081], ["Ga", 0.0, 0.0, 0.1081], ["Ga", 0.1667, 0.3333, 0.1081], ["Ga", 0.3333, 0.6667, 0.1081], ["Ga", 0.3333, 0.1667, 0.1081], ["Ga", 0.5, 0.5, 0.1081], ["Ga", 0.6667, 0.8333, 0.1081], ["Ga", 0.5, 0.0, 0.1081], ["Ga", 0.6667, 0.3333, 0.1081], ["Ga", 0.8333, 0.6667, 0.1081], ["Ga", 0.8333, 0.1667, 0.1081], ["N", 0.1667, 0.6667, 0.1215], ["N", 0.3333, 1.0, 0.1215], ["N", 0.1667, 0.1667, 0.1215], ["N", 0.3333, 0.5, 0.1215], ["N", 0.5, 0.8333, 0.1215], ["N", 0.5, 0.3333, 0.1215], ["N", 0.6667, 0.6667, 0.1215], ["N", 0.8333, 1.0, 0.1215], ["N", 0.6667, 0.1667, 0.1215], ["N", 0.8333, 0.5, 0.1215], ["N", 0.0, 0.8333, 0.1215], ["N", 1.0, 0.3333, 0.1215], ["Ga", 0.1667, 0.6667, 0.1622], ["Ga", 0.3333, 1.0, 0.1622], ["Ga", 0.1667, 0.1667, 0.1622], ["Ga", 0.3333, 0.5, 0.1622], ["Ga", 0.5, 0.8333, 0.1622], ["Ga", 0.5, 0.3333, 0.1622], ["Ga", 0.6667, 0.6667, 0.1622], ["Ga", 0.8333, 1.0, 0.1622], ["Ga", 0.6667, 0.1667, 0.1622], ["Ga", 0.8333, 0.5, 0.1622], ["Ga", 0.0, 0.8333, 0.1622], ["Ga", 1.0, 0.3333, 0.1622], ["N", 0.0, 0.5, 0.1755], ["N", 0.1667, 0.8333, 0.1755], ["N", 0.0, 0.0, 0.1755], ["N", 0.1667, 0.3333, 0.1755], ["N", 0.3333, 0.6667, 0.1755], ["N", 0.3333, 0.1667, 0.1755], ["N", 0.5, 0.5, 0.1755], ["N", 0.6667, 0.8333, 0.1755], ["N", 0.5, 0.0, 0.1755], ["N", 0.6667, 0.3333, 0.1755], ["N", 0.8333, 0.6667, 0.1755], ["N", 0.8333, 0.1667, 0.1755], ["Ga", 0.0, 0.5, 0.2163], ["Ga", 0.1667, 0.8333, 0.2163], ["Ga", 0.0, 0.0, 0.2163], ["Ga", 0.1667, 0.3333, 0.2163], ["Ga", 0.3333, 0.6667, 0.2163], ["Ga", 0.3333, 0.1667, 0.2163], ["Ga", 0.5, 0.5, 0.2163], ["Ga", 0.6667, 0.8333, 0.2163], ["Ga", 0.5, 0.0, 0.2163], ["Ga", 0.6667, 0.3333, 0.2163], ["Ga", 0.8333, 0.6667, 0.2163], ["Ga", 0.8333, 0.1667, 0.2163], ["N", 0.1667, 0.6667, 0.2296], ["N", 0.3333, 1.0, 0.2296], ["N", 0.1667, 0.1667, 0.2296], ["N", 0.3333, 0.5, 0.2296], ["N", 0.5, 0.8333, 0.2296], ["N", 0.5, 0.3333, 0.2296], ["N", 0.6667, 0.6667, 0.2296], ["N", 0.8333, 1.0, 0.2296], ["N", 0.6667, 0.1667, 0.2296], ["N", 0.8333, 0.5, 0.2296], ["N", 0.0, 0.8333, 0.2296], ["N", 1.0, 0.3333, 0.2296], ["H", 0.3333, 1.0, 0.2509], ["H", 0.1667, 0.1667, 0.2509], ["H", 0.3333, 0.5, 0.2509], ["H", 0.5, 0.8333, 0.2509], ["H", 0.6667, 0.6667, 0.2509], ["H", 0.6667, 0.1667, 0.2509], ["H", 0.8333, 0.5, 0.2509], ["H", 0.0, 0.8333, 0.2509], ["H", 1.0, 0.3333, 0.2509], ["O", 0.2749, 0.2291, 0.8044], ["Ga", 0.7318, 0.3309, 0.693], ["Ga", 0.1542, 0.9493, 0.7567], ["Ga", 0.1666, 0.9965, 0.6361], ["O", 0.8101, 0.5111, 0.8747], ["O", 0.0614, 0.493, 0.7803], ["Ga", 0.3065, 0.4908, 0.9468], ["Ga", 0.3141, 0.4108, 0.7985], ["Ga", 0.5358, 0.156, 0.643], ["O", 0.2491, 0.4554, 0.8294], ["O", 0.517, 0.4946, 0.7166], ["O", 0.0295, 0.4178, 0.8657], ["O", 0.6074, 0.3971, 0.6739], ["O", 0.9038, 0.4279, 0.6723], ["Ga", 0.5012, 0.3336, 0.9464], ["Ga", 0.816, 0.8133, 0.6413], ["Al", 0.1993, 0.3676, 0.6554], ["N", 0.8174, 0.6909, 0.9301], ["O", 0.5119, 0.9723, 0.9624], ["Al", 0.3545, 0.8368, 0.9471], ["Ga", 0.9919, 0.1842, 0.941], ["O", 0.129, 0.195, 0.8703], ["Ga", 0.6662, 0.0852, 0.7584], ["O", 0.3302, 0.0548, 0.7689], ["O", 0.3132, 0.8119, 0.6793], ["O", 0.0781, 0.6731, 0.8992], ["O", 0.7142, 0.8731, 0.9604], ["O", 0.9764, 0.8279, 0.8739], ["Ga", 0.1207, 0.1393, 0.6882], ["Ga", 0.529, 0.0138, 0.8827], ["O", 0.2566, 0.9182, 0.8565], ["Ga", 0.077, 0.2899, 0.8475], ["Ga", 0.3365, 0.856, 0.6405], ["Ga", 0.6602, 0.8394, 0.7697], ["O", 0.2766, 0.5439, 0.9123], ["Ga", 0.8696, 0.8718, 0.941], ["Ga", 0.4783, 0.6628, 0.6442], ["O", 0.5123, 0.7078, 0.684], ["N", 0.1534, 0.3223, 0.9581], ["O", 0.0005, 0.0384, 0.7144], ["O", 0.9707, 0.49, 0.9628], ["O", 0.3612, 0.1598, 0.7089], ["O", 0.5359, 0.9308, 0.8504], ["O", 0.499, 0.1075, 0.8123], ["Ga", 0.9745, 0.1455, 0.6339], ["N", 0.1635, 0.5604, 0.717], ["O", 0.8037, 0.3387, 0.9141], ["Ga", 0.3151, 0.6531, 0.6926], ["O", 0.9808, 0.5005, 0.6222], ["N", 0.6605, 0.3254, 0.6227], ["O", 0.5858, 0.94, 0.7857], ["Ga", 0.0799, 0.105, 0.8036], ["Ga", 0.2915, 0.6363, 0.8319], ["Ga", 0.1176, 0.6721, 0.7932], ["Al", 0.4865, 0.5002, 0.7537], ["O", 0.5043, 0.514, 0.6264], ["O", 0.0495, 0.034, 0.7672], ["Ga", 0.0834, 0.8346, 0.8426], ["O", 0.7741, 0.0031, 0.7486], ["Ga", 0.4355, 0.2208, 0.7949], ["Al", 0.9573, 0.0917, 0.7449], ["O", 0.0274, 0.6521, 0.8293], ["Ga", 0.4608, 0.9251, 0.8153], ["O", 0.052, 0.7773, 0.7748], ["Ga", 0.6318, 0.2431, 0.8348], ["O", 0.4961, 0.9996, 0.621], ["O", 0.0301, 0.9837, 0.9635], ["O", 0.2986, 0.4386, 0.7601], ["N", 0.9781, 0.9814, 0.6251], ["O", 0.8421, 0.1851, 0.6211], ["O", 0.3368, 0.6765, 0.9615], ["Ga", 0.9926, 0.6571, 0.6423], ["O", 0.6674, 0.3416, 0.9632], ["O", 0.8375, 0.9623, 0.859], ["N", 0.5268, 0.3361, 0.7612], ["O", 0.8367, 0.748, 0.731], ["O", 0.5661, 0.0988, 0.7304], ["O", 0.7603, 0.2595, 0.7747], ["Ga", 0.9048, 0.6721, 0.8983], ["N", 0.8319, 0.1813, 0.9593], ["N", 0.9956, 0.2087, 0.8134], ["N", 0.4877, 0.5033, 0.9554], ["O", 0.7303, 0.6624, 0.8388], ["Ga", 0.4476, 0.3423, 0.6938], ["O", 0.366, 0.0411, 0.6594], ["O", 0.7862, 0.8164, 0.7907], ["Ga", 0.2786, 0.9635, 0.6925], ["O", 0.3044, 0.1563, 0.6205], ["Ga", 0.6459, 0.694, 0.7081], ["O", 0.3709, 0.7186, 0.6223], ["Ga", 0.6802, 0.016, 0.9446], ["O", 0.1464, 0.886, 0.7212], ["Ga", 0.139, 0.5477, 0.8916], ["Ga", 0.65, 0.5367, 0.8119], ["Ga", 0.8266, 0.8446, 0.8313], ["Al", 0.6881, 0.3596, 0.8943], ["O", 0.143, 0.3104, 0.6212], ["Ga", 0.9306, 0.3024, 0.791], ["Ga", 0.7396, 0.9137, 0.8915], ["O", 0.8194, 0.3368, 0.8265], ["Ga", 0.9189, 0.4861, 0.8487], ["Ga", 0.1422, 0.4502, 0.7476], ["N", 0.5944, 0.7317, 0.9015], ["N", 0.3056, 0.7533, 0.8042], ["Ga", 0.2234, 0.864, 0.8928], ["O", 0.5785, 0.4104, 0.9117], ["N", 0.8224, 0.6515, 0.6276], ["O", 0.6554, 0.805, 0.6259], ["N", 0.3576, 0.1707, 0.9605], ["Ga", 0.6517, 0.4802, 0.6383], ["O", 0.2147, 0.8585, 0.9608], ["O", 0.0002, 0.693, 0.6814], ["Ga", 0.8282, 0.3296, 0.6397], ["O", 0.034, 0.2241, 0.6687], ["Ga", 0.4246, 0.7194, 0.8966], ["O", 0.5596, 0.3546, 0.8234], ["O", 0.2832, 0.3001, 0.6769], ["N", 0.1564, 0.8215, 0.6255], ["O", 0.1686, 0.9844, 0.9093], ["O", 0.1171, 0.9796, 0.6742], ["O", 0.7777, 0.5536, 0.783], ["Ga", 0.6205, 0.6048, 0.9238], ["Ga", 0.8653, 0.731, 0.7683], ["N", 0.9178, 0.0225, 0.9157], ["O", 0.023, 0.9355, 0.8221], ["Ga", 0.7276, 0.402, 0.7579], ["Ga", 0.4543, 0.1665, 0.741], ["O", 0.0049, 0.2641, 0.753], ["O", 0.5042, 0.5368, 0.7922], ["O", 0.2865, 0.5421, 0.6608], ["O", 0.6791, 0.1886, 0.6678], ["Ga", 0.2043, 0.0195, 0.9463], ["Al", 0.8242, 0.3487, 0.949], ["Ga", 0.9658, 0.8282, 0.7009], ["N", 0.8185, 0.4398, 0.7239], ["Ga", 0.0343, 0.022, 0.8856], ["O", 0.7962, 0.7872, 0.6803], ["O", 0.2917, 0.6658, 0.8681], ["N", 0.3842, 0.8708, 0.9088], ["Ga", 0.993, 0.5452, 0.7043], ["O", 0.6704, 0.0258, 0.9062], ["O", 0.5753, 0.6941, 0.7453], ["O", 0.5941, 0.205, 0.873]]}, "definitions": "The barrier for holes is the channel's valence edge less the insulator's, and that for electrons is the insulator's conduction edge less the channel's. By our own rule, the glass's valence edge passes over one filled level for every 20 anions, which in oxides usually puts it 0.2 to 0.7 eV under the highest, and with nitrogen can put it further. Its conduction edge passes over up to as many empty levels that are spread over fewer than ten atoms.", "run_times": ["r²SCAN and HSE06 on the channel's crystal (4 atoms): 11 s on 16 vCPUs (Intel Xeon).", "melt, quench and vibrations of the glass with PET-MAD, 6 runs (123 atoms): 2,472 to 3,175 s each on 4 vCPUs (AMD EPYC).", "r²SCAN relaxation of the glass in the DFT code, 6 runs (123 atoms): 132 to 253 s each on 16 vCPUs (AMD EPYC, Intel Xeon).", "levels of the glass in the DFT code, once with HSE06 and twice with dielectric-dependent PBE0, 6 runs (123 atoms): 309 to 691 s each on 16 vCPUs (AMD EPYC, Intel Xeon).", "melt and quench of the insulator on the channel with PET-MAD, 10 runs (311 atoms): 1,195 to 1,805 s each on 16 vCPUs (AMD EPYC, Intel Xeon).", "r²SCAN relaxation of the stack in the DFT code, 10 runs (401 atoms): 343 to 696 s each on 16 vCPUs (AMD EPYC, Intel Xeon)."]}